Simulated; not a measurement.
{"formula": "BaMg3(P2O7)2", "space_group": "P2_1/c", "property": "electric field gradients and quadrupole couplings", "method": {"name": "r²SCAN", "program": "dft", "known_error": "In our tests on 74 crystals, 83 quadrupole couplings of various elements lay typically 10% from the measured ones, and within 25% four times in five, though small ones can be far off."}, "notes": ["The gradients are for atoms at rest. Vzz is the tensor's principal value of largest size. A coupling is the size of eQVzz/h, for the isotope's tabulated quadrupole moment Q (Stone, IAEA, INDC(NDS)-0833, 2021). A site's number counts its element's sites in the structure's order.", "The remaining notes are on the crystal's structure and ground state.", "The gap in r²SCAN is typically 20 to 30% too narrow, by our tests."], "caution": "Some of these results are doubtful; see the notes after them.", "structure": {"cell": {"a": 7.595, "b": 7.795, "c": 9.628, "beta": 112.9}, "sites": [["Ba", "2a", 0, 0, 0], ["Mg", "2b", 0.5, 0, 0], ["Mg", "4e", 0.3173, 0.1233, 0.4734], ["P", "4e", 0.1107, 0.0511, 0.6984], ["P", "4e", 0.3968, 0.7023, 0.1955], ["O", "4e", 0.091, 0.5145, 0.814], ["O", "4e", 0.1332, 0.1686, 0.5823], ["O", "4e", 0.1882, 0.635, 0.1763], ["O", "4e", 0.2374, 0.1121, 0.8595], ["O", "4e", 0.3601, 0.6274, 0.615], ["O", "4e", 0.4764, 0.5748, 0.1145], ["O", "4e", 0.4961, 0.2069, 0.1343]], "relaxed_in": "r²SCAN", "starting_structure": "a guess, made by putting other elements into another crystal's structure, and relaxing or resizing it with learned potentials"}, "values": {"sites": {"Ba": {"Vzz_1e21_V_per_m2": 6.57, "asymmetry": 0.95, "isotope": "137Ba", "quadrupole_coupling_size_MHz": 37.5, "highest_NQR_line_MHz": 21.4}, "Mg1": {"Vzz_1e21_V_per_m2": 0.9, "asymmetry": 0.81, "Vzz_axis": "at 83° to its shortest bond (to O)", "isotope": "25Mg", "quadrupole_coupling_size_MHz": 4.33, "highest_NQR_line_MHz": 1.18}, "Mg2": {"Vzz_1e21_V_per_m2": 1.32, "asymmetry": 0.32, "Vzz_axis": "towards a neighbouring O", "isotope": "25Mg", "quadrupole_coupling_size_MHz": 6.35, "highest_NQR_line_MHz": 1.87}, "P1": {"Vzz_1e21_V_per_m2": 5.96, "asymmetry": 0.53}, "P2": {"Vzz_1e21_V_per_m2": 6.12, "asymmetry": 0.26}, "O1": {"Vzz_1e21_V_per_m2": 8.86, "asymmetry": 0.07, "isotope": "17O", "quadrupole_coupling_size_MHz": 5.49, "highest_NQR_line_MHz": 1.64}, "O2": {"Vzz_1e21_V_per_m2": 8.56, "asymmetry": 0.48, "isotope": "17O", "quadrupole_coupling_size_MHz": 5.3, "highest_NQR_line_MHz": 1.53}, "O3": {"Vzz_1e21_V_per_m2": 13.0, "asymmetry": 0.52, "isotope": "17O", "quadrupole_coupling_size_MHz": 8.04, "highest_NQR_line_MHz": 2.3}, "O4": {"Vzz_1e21_V_per_m2": 8.71, "asymmetry": 0.34, "isotope": "17O", "quadrupole_coupling_size_MHz": 5.39, "highest_NQR_line_MHz": 1.58}, "O5": {"Vzz_1e21_V_per_m2": 8.75, "asymmetry": 0.38, "isotope": "17O", "quadrupole_coupling_size_MHz": 5.42, "highest_NQR_line_MHz": 1.58}, "O6": {"Vzz_1e21_V_per_m2": 8.63, "asymmetry": 0.71, "isotope": "17O", "quadrupole_coupling_size_MHz": 5.34, "highest_NQR_line_MHz": 1.48}, "O7": {"Vzz_1e21_V_per_m2": 9.57, "asymmetry": 0.37, "isotope": "17O", "quadrupole_coupling_size_MHz": 5.92, "highest_NQR_line_MHz": 1.73}}}, "ground_state": {"method": "r²SCAN", "program": "dft", "energy_above_hull_meV_per_atom": 0, "magnetic_order": "none"}, "notes_on_the_results": {"notes": ["Where the asymmetry is near 1, Vzz's sign and axis say little."]}, "run_times": {"this_property": ["r²SCAN single point with electric field gradients (44 atoms, 80 k-points): 23 s on 16 vCPUs (AMD EPYC)."]}}